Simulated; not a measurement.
{"formula": "NiTi3S6", "space_group": "R-3", "property": "surface energy and work function", "of": {"face": "(1 1 -2 6)", "termination": "3 S, with NiTi3 at 0.35 Å beneath it as cut"}, "method": {"name": "r²SCAN on a slab", "program": "dft", "known_error": "In our r²SCAN tests on four faces of Fe and Ni, work functions were 0.25 to 1.0 eV too low, and Fe's mean surface energy matched measurement; other magnets' are untested."}, "notes": ["The slab was started in the crystal's magnetic order, and no other was tried at the face.", "The surface stress is rough: in our test on one face of a metal, it went from 0.8 to 1.9 N/m with the mesh and the thickness.", "The moments are sizes, for each element's outermost atoms, however deep those lie. Each is within a sphere whose radius is about 0.4 of its atom's shortest bond, so a change in that bond at the face changes the value by that alone.", "The cut breaks 7.2 Ti–S (2.41 to 2.46 Å), 4.8 Ni–S (2.40 Å) and 2.4 Ni–Ti (2.93 Å) bonds per nm², for the two new faces together.", "The slab is bare and stoichiometric. A learned potential (PET-OMat) chose its cut and starting positions, from which r²SCAN relaxed it. A reconstruction may have been missed, and no other thickness was tried.", "The remaining notes are on the crystal's structure and ground state.", "Without a U, r²SCAN can turn an insulating sulfide or selenide with moments into a metal, as r²SCAN did GaV₄S₈ in our tests, though most such metals had no gap in HSE06 either.", "r²SCAN can give a metal moments that are too large, or that the real one lacks, and can choose the wrong order."], "caution": "Some of these results are doubtful; see the notes after them.", "values": {"surface_energy_J_per_m2": 0.38, "work_function_eV": 5.17, "tensile_surface_stress_averaged_over_directions_N_per_m": -0.1, "outer_atoms_move_out_from_slab_middle_A": {"S": -0.02}, "moment_within_spheres_of_topmost_atoms_μB": {"Ni": 0.01, "Ti": 0.04}, "their_moment_within_spheres_in_the_crystal_μB": {"Ni": 0.94, "Ti": 0.26}}, "structure": {"cell": {"a": 5.902, "c": 17.081}, "sites": [["Ni", "3a", 0, 0, 0], ["Ti", "3b", 0, 0, 0.5], ["Ti", "6c", 0, 0, 0.1715], ["S", "18f", 0.003, 0.3295, 0.0826]], "relaxed_in": "r²SCAN", "starting_structure": "a measured one from the Crystallography Open Database", "slab": {"atoms": 50, "thickness_A": 10.2, "surface_cell": {"a": 8.88, "b": 10.22, "gamma": 112.6}}}, "ground_state": {"method": "r²SCAN", "program": "dft", "energy_above_hull_meV_per_atom": 0, "magnetic_order": "ferrimagnetic"}, "notes_on_the_results": {"notes": ["Relaxing forms new Ni–S bonds of 2.17 Å in place of severed ones.", "It moves Ni atoms by up to 2.1 Å, so the values are of a face that has rearranged, and may no longer end as it was cut.", "The atoms of so soft a crystal can stay where the learned potential left them, with forces under the limit, so the outer atoms' moves are unsure."]}, "run_times": {"this_property": ["The learned potential PET-OMat, first guess at the structure, which DFT may not use (10 atoms): 10 s on 4 vCPUs (AMD EPYC).", "The learned potential PET-OMat, screening and relaxations of candidate slabs, 3 runs (at most 96 atoms): from 46 s (1 face) to 3.5 min (13 faces) on 16 vCPUs (AMD EPYC), summing to 5.5 min.", "r²SCAN relaxation in a fixed cell, 4 runs (spin-polarised, cell with vacuum, 5 steps): from 31 s (20 atoms, 49 k-points) to 3.9 min (70 atoms, 21 k-points) on 16 vCPUs (AMD EPYC), summing to 8.6 min.", "r²SCAN single point, 8 runs (spin-polarised): from 56 s (20 atoms, 100 k-points, cell with vacuum) to 5.1 min (70 atoms, 40 k-points, cell with vacuum) on 16 vCPUs (AMD EPYC), summing to 19 min.", "Together these used 8.7 vCPU-hours.", "These runs were for 4 cuts of its faces together."]}}